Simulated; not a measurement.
{"formula": "Sc5Sb", "space_group": "Cmmm", "property": "magnetic ground state among collinear orders", "method": {"name": "r²SCAN", "program": "dft", "known_error": "On metals with no moment on V to Ni or in an f shell in our tests, it told rightly whether a magnet has a net moment or is an antiferromagnet in 4 of 7, gave moments to 7 of 18 that have no magnetic order, and made weak magnets' moments several times too large. Its competing phases and elements may have used any of our builds. Put on one zero, their energies agreed within 0.13 meV per atom in nine of ten, but about one magnetic run in fifty ended in another state."}, "notes": ["The moments are spins alone, and a site's is that within a sphere whose radius is about 0.4 of its atom's shortest bond.", "A label such as Sc1 counts that element's sites, in the structure's order.", "The values with spin–orbit coupling rest on a further run, with no atom moved and the spins started along c. All the others leave it out.", "The polarisation is averaged over about 0.1 eV.", "r²SCAN can give a metal moments that are too large, or that the real one lacks, and can choose the wrong order."], "caution": "Some of these results are doubtful; see the notes after them.", "structure": {"cell": {"a": 4.443, "b": 14.408, "c": 4.407}, "sites": [["Sc", "2a", 0, 0, 0], ["Sc", "4i", 0, 0.3334, 0], ["Sc", "4j", 0, 0.1637, 0.5], ["Sb", "2c", 0.5, 0, 0.5]], "relaxed_in": "r²SCAN", "starting_structure": "a calculated one from the Alexandria database"}, "values": {"magnetic_order": "ferromagnetic", "kind_of_order_is_decided_in_this_method": false, "net_moment_μB_per_formula_unit": 3.45, "magnetisation_T": 0.28, "site_moments_μB": {"Sc1": 0.63, "Sc2": 0.46, "Sc3": 0.4, "Sb": -0.05}, "spin_polarisation_at_fermi_level_percent": 30, "with_spin_orbit": {"sizes_of_spin_moments_μB": {"Sc": {"from": 0.39, "to": 0.64}}, "net_spin_moment_μB_per_formula_unit": 3.43}, "without_it_on_the_same_k_points": {"sizes_of_spin_moments_μB": {"Sc": {"from": 0.39, "to": 0.63}}, "net_spin_moment_μB_per_formula_unit": 3.43}, "list_of_orders": [{"order": "parallel spins", "energy_meV_per_magnetic_atom": 0}, {"order": "spins opposed in none of the Sc2–Sc3 pairs at 3.13 Å, all of the Sc2–Sc2 pairs at 3.27 Å, all of the Sc3–Sc3 pairs at 3.33 Å, none of the Sc1–Sc1 pairs at 4.41 Å and none of the Sc3–Sc3 pairs at 4.41 Å", "energy_meV_per_magnetic_atom": 5.4}, {"order": "spins opposed in none of the Sc2–Sc2 pairs at 3.27 Å and all of the Sc1–Sc1 pairs at 4.41 Å (0.5 μB on only 3/5 of the Sc)", "energy_meV_per_magnetic_atom": 13.5}]}, "ground_state": {"method": "r²SCAN", "program": "dft", "energy_above_hull_meV_per_atom": 94}, "notes_on_the_results": {"notes": ["By their coarse meshes of k-points, the list's energies can be several meV off.", "The magnetic order is undecided, since the lowest states are too close to rank with confidence. One of them has opposed spins and no net moment, and the values are for another.", "This is the lowest state found from 26 collinear starts. The list's distances and energies, per Sc, are from rougher runs with fewer k-points, on the structure relaxed from parallel spins. With the two compared states relaxed and with the full k-points, the best other state lies 3.1 meV per Sc higher. The list leaves out further states, from +17.8 up."]}}